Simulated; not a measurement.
{"formula": "Cs2LiUCl6", "space_group": "Fm-3m", "property": "orbital make-up of the electronic states", "method": {"name": "r²SCAN+U (U = 1 eV on uranium), with Löwdin's projections of the states", "program": "dft", "known_error": "We haven't tested it with a U on an f shell, and without a U another choice of orbitals often changes a share by 10 to 60% of itself, and typically moves a centre by 0.1 eV, or by 0.3 for an early metal's d and 0.7 for a metal's p."}, "notes": ["The DFT code projects the states on free atoms' orbitals, made orthogonal by Löwdin's method, and our own script averages over energy, so counts and shares are approximate.", "A shell's centre is the mean energy of the middle 80% of its filled states, over all its element's atoms, and its marks are the means around their 10% and 90% points. Its count includes its share of the bonds, so a formally empty shell has one too.", "Energies are from the valence-band top, and states are counted down to −12 eV, or −17 for Cs 5p, U 6d and Cl 3p. A shell may have gaps between its marks, so its centre is a mean and needn't be a level. Weight in a distant band can pull a mark far out, and the centre too.", "The U lowers the filled states of the shell that it acts on and raises the empty ones, so these figures depend on its size.", "In reality the 5f states of U are much changed by spin–orbit coupling and by correlation, which are left out, so their figures are only a rough guide.", "The shares of the highest filled and the lowest empty state are means over any states that are degenerate with them. Those within 0.3 eV can differ, since a flatter band nearby can outweigh that state.", "The rest of the states lies in shells that aren't named, such as most elements' outer s, or in no orbital, as between the atoms. Most metals' empty p shells aren't projected on, so their neighbours' counts and shares take in part of that weight.", "The empty d shell of Cs isn't projected on, so the other atoms' shares take in part of that weight.", "The d shell of U is wide enough to take in part of the neighbours' states, so its weight in the filled states can be too high.", "These states are calculated without spin–orbit coupling, which would split Cs 5p.", "The remaining notes are on the crystal's structure and ground state.", "The ground state's moments on uranium are the spins alone, without the orbital moments that spin–orbit coupling brings. The real moments on uranium, and their order, may be quite different, or they may vanish.", "In our tests on UO₂, CeO₂ and CeF₃, the gap in r²SCAN+U was about 1 to 3 eV too narrow (against the measured gaps in Chen and Kaltsoyannis, J. Phys. Chem. C 126, 11426, 2022; Lukens et al., Chemical Science, 2023; and Itoh et al., Journal of Luminescence, 2009).", "With spin–orbit coupling a gap in r²SCAN+U is usually too narrow, so it needn't be nearer the real one than the gap without.", "r²SCAN+U can choose the wrong magnetic order, or give one to a crystal that really has none."], "caution": "The crystal's structure or ground state is in some doubt; see the notes after the results.", "structure": {"cell": {"a": 10.696}, "sites": [["Cs", "8c", 0.25, 0.25, 0.25], ["Li", "4a", 0, 0, 0], ["U", "4b", 0.5, 0.5, 0.5], ["Cl", "24e", 0.2426, 0, 0]], "relaxed_in": "r²SCAN+U (U = 1 eV on uranium)", "starting_structure": "a calculated one from the Alexandria database"}, "values": {"filled_shells": {"Cs 5p": {"electrons_per_atom": 6.0, "centre_eV": -9.09, "lower_mark_eV": -9.1, "upper_mark_eV": -9.0}, "U 6d": {"electrons_per_atom": 1.7, "centre_eV": null, "lower_mark_eV": null, "upper_mark_eV": -4.1}, "U 5f": {"electrons_per_atom": 3.3, "centre_eV": -0.14, "lower_mark_eV": -2.4, "upper_mark_eV": 0.0}, "Cl 3p": {"electrons_per_atom": 5.6, "centre_eV": -4.14, "lower_mark_eV": -5.2, "upper_mark_eV": -3.5}}, "shares_within_0.3_eV_of_the_valence_band_top_percent": {"U 5f": 95, "Cl 3p": 4}, "shares_within_0.3_eV_of_the_conduction_band_bottom_percent": {"U 5f": 66, "U 6d": 21, "Cl 3p": 6, "the rest": 8}, "shares_of_the_highest_filled_state_percent": {"U 5f": 94, "Cl 3p": 5}, "shares_of_the_lowest_empty_state_percent": {"U 6d": 73, "Cl 3p": 11, "the rest": 17}, "other_spins_edge_below_the_valence_band_top_eV": 3.21, "other_spins_edge_above_the_conduction_band_bottom_eV": 0.55, "top_and_bottom_have_opposite_spins": false}, "ground_state": {"method": "r²SCAN+U", "program": "dft", "energy_above_hull_meV_per_atom": 0, "magnetic_order": "ferromagnetic", "kind_of_order_is_decided_in_this_method": false}, "notes_on_the_results": {"notes": ["Part of U 6d lies far down, among the s bands, which pull its lower mark down to −16.4 eV, and can pull its centre too, which comes out at −6.84 eV, so neither is given as a value.", "The highest energy at which Cs 5p holds most of the states is −8.98 eV, and the next band begins 3.05 eV above that.", "The remaining notes are on the crystal's structure and ground state.", "The magnetic order is undecided, since the lowest states are too close to rank with confidence. The spins lie 7.6 Å or more apart and hardly couple, so they would be paramagnetic at all but the lowest temperatures.", "The gap depends on the order: in r²SCAN+U and on the same k-points, another state, with opposed spins and no net moment, has a gap that is 0.12 eV wider.", "The electrons with a U may settle in several states, and this is the lowest that a search found in this cell."]}, "run_times": {"this_property": ["r²SCAN+U single point with density of states (10 atoms, 4×4×4 k-mesh, 9×9×9 k-mesh for the density of states, spin-polarised): 16 s on 16 vCPUs (Intel Xeon)."]}}